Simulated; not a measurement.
{"formula": "Ca3In2Br8", "space_group": "C2/m", "property": "effective masses", "method": {"name": "r²SCAN+rVV10 without spin–orbit coupling or phonons, as the bare bands' conductivity masses, averaged over each edge's carriers at 300 K", "program": "The DFT code and BoltzTraP2 26.3.1", "known_error": "In our tests against HSE06 with spin–orbit coupling, r²SCAN's mean masses were 8% off for the electrons of 12 semiconductors and 13% off for the holes of nine, which were mostly too light."}, "notes": ["A carrier's mass is the harmonic mean over directions.", "The distance to the next band is the least at one k-point, among the states within 0.1 eV of the edge.", "Spin–orbit coupling on its heavy atoms can change the masses markedly.", "Coordinates of k are in the reciprocal axes of the conventional cell.", "The remaining notes are on the crystal's structure and ground state.", "The gap of a halide in r²SCAN+rVV10 is typically 25 to 35% too narrow, by our tests."], "values": {"electron_mass_mₑ": 0.73, "electron_masses_by_direction_mₑ": {"at 30° from the normal to the ab plane": 0.54, "along b": 0.65, "at 9° from [10−1]": 1.4}, "electron_density_of_states_mass_mₑ": 0.69, "effective_density_of_conduction_states_at_300_K_per_cm3": 1.5e+19, "conduction_bottom_at": "zone-boundary point k = (1, 0, 0)", "distance_to_the_next_conduction_band_eV": 0.18, "hole_mass_mₑ": 1.9, "hole_masses_by_direction_mₑ": {"at 4° from a": 1.2, "at 4° from the normal to the ab plane": 1.9, "along b": 4.9}, "hole_density_of_states_mass_mₑ": 3.9, "effective_density_of_valence_states_at_300_K_per_cm3": 2e+20, "valence_top_at": "near k = (1, 0.31, 0)", "distance_to_the_next_valence_band_eV": 0.05}, "structure": {"cell": {"a": 15.843, "b": 8.438, "c": 7.337, "beta": 108.14}, "sites": [["Ca", "2a", 0, 0, 0], ["Ca", "4h", 0, 0.258, 0.5], ["In", "4i", 0.2697, 0, 0.839], ["Br", "4i", 0.1044, 0, 0.4034], ["Br", "4i", 0.3843, 0, 0.5523], ["Br", "8j", 0.1065, 0.2374, 0.898]], "relaxed_in": "r²SCAN+rVV10", "starting_structure": "a calculated one from the Alexandria database"}, "ground_state": {"method": "r²SCAN+rVV10", "program": "dft", "energy_above_hull_meV_per_atom": 40, "magnetic_order": "none"}, "run_times": {"this_property": ["r²SCAN+rVV10 single point with band energies, 6 runs (13 atoms, 24 k-points): from 11 s (bands at 19 k-points) to 48 s (bands at 320 k-points) on 16 vCPUs (Intel Xeon), summing to 2.6 min.", "r²SCAN+rVV10 single point with band energies (13 atoms, 24 k-points, bands at 1 k-point): 6 s on 4 vCPUs (AMD EPYC).", "BoltzTraP2, band interpolation and Boltzmann transport (13 atoms, 7 bands, 550 irreducible k-points): 16 s on 4 vCPUs (Intel Xeon).", "Together these used 43 vCPU-minutes."]}}